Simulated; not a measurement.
{"formula": "InSnSe3", "space_group": "P-31m", "property": "relaxed structure and formation energy", "method": {"name": "r²SCAN+rVV10", "program": "dft", "known_error": "On layered crystals in our tests, it missed measured formation enthalpies by 0.08 eV per atom and volumes by 1.9% on average. Its competing phases and elements may have used any of our builds. Put on one zero, their energies agreed within 0.13 meV per atom in nine of ten, but about one magnetic run in fifty ended in another state."}, "notes": ["A learned potential took the relaxation's first steps, and DFT finished it. No distortion of lower symmetry was looked for, except any that an order of spins or orbitals brings, so the crystal may be unstable against one.", "The values with spin–orbit coupling rest on a further run, with no atom moved. All the others leave it out.", "The hull is built from a list of measured and predicted phases of these elements, in the same method. Most of those were relaxed by a learned potential and then loosely by DFT, which in a few left the potential's cell as it was.", "The formation energy is relative to fcc In, grey Sn and trigonal Se.", "Our list of phases has no other structure of this formula, so none was compared."], "caution": "Some of these results are doubtful; see the notes after them.", "structure": {"cell": {"a": 6.791, "c": 6.957}, "sites": [["In", "2c", "1/3", "2/3", 0], ["Sn", "2e", 0, 0, 0.1935], ["Se", "6k", 0.3691, 0, 0.2595]], "relaxed_in": "r²SCAN+rVV10", "before_relaxation": {"source": "a calculated one from the Alexandria database", "space_group": "P-31m", "cell": {"a": 6.877, "c": 7.538}, "sites": [["In", "2c", "1/3", "2/3", 0], ["Sn", "2e", 0, 0, 0.181], ["Se", "6k", 0.3697, 0, 0.2429]]}}, "values": {"formation_energy_eV_per_atom": -0.481, "energy_above_hull_meV_per_atom": 84, "cohesive_energy_eV_per_atom": 3.32, "band_gap_eV": 0.39, "gap_is_direct": false, "least_direct_gap_eV": 0.93, "density_g_per_cm3": 5.62, "volume_Å3_per_atom": 27.79, "magnetic_order": "none", "formation_energy_with_spin_orbit_eV_per_atom": -0.479, "band_gap_with_spin_orbit_eV": 0.39, "least_direct_gap_with_spin_orbit_eV": 0.83, "dimensions_of_bonding": 2, "is_polar": false, "nearest_neighbours_Å": {"Sn–Se": 2.55, "In–Se": 2.81}, "neighbours": {"In": "6 Se at 2.81 Å [InSe₆ octahedron, angles 83 to 103°]", "Sn": "3 Se at 2.55 Å and 1 Sn at 2.69 Å [SnSe₃, with angles of 117°]", "Se": "1 Sn at 2.55 Å and 2 In at 2.81 Å"}, "shortest_distances_of_other_pairs_Å": {"In–In": 3.92}, "lowest_mixture_of_other_formulas": [{"formula": "In2Se3", "space_group": "I4_1/amd", "share_of_atoms": 0.5, "formation_energy_eV_per_atom": -0.674, "structure_is_by_analogy": true}, {"formula": "SnSe2", "space_group": "P-3m1", "share_of_atoms": 0.3, "formation_energy_eV_per_atom": -0.443, "structure_is_from": "the Materials Project"}, {"formula": "SnSe", "space_group": "Pnma", "share_of_atoms": 0.2, "formation_energy_eV_per_atom": -0.478, "structure_is_from": "the Materials Project"}], "energy_above_that_mixture_meV_per_atom": 84}, "notes_on_the_results": {"notes": ["With a gap as narrow as this crystal's, r²SCAN+rVV10 can put the wrong valley lowest, as it does in Ge.", "Through its 6 Se, In shares edges with 3 In, and corners with 6 Sn. Through its 3 Se, Sn shares corners with 6 In.", "The strongest bonds, judged by their lengths, form layers, and the shortest contact between those is Se–Se at 3.79 Å.", "No moments survive from a start with parallel spins.", "The band gap is indirect, from M to Γ. The least direct gap lies at Γ.", "In r²SCAN+rVV10, a gap as narrow as this crystal's is often half the real one, or less."]}, "run_times": {"relaxation_and_ground_state": ["The learned potential PET-MAD, first guess at the structure, which DFT may not use (10 atoms): 13 s on 4 vCPUs (AMD EPYC).", "r²SCAN+rVV10 single point, 2 runs (10 atoms, 4×4×4 k-mesh): 16 s and 26 s (spin-polarised) on 4 vCPUs (Intel Xeon).", "r²SCAN+rVV10 relaxation, 2 runs (10 atoms): 7 s (150 k-points, 2 steps) and 17 s (81 k-points, 7 steps) on 16 vCPUs (AMD EPYC).", "r²SCAN+rVV10 single point with band energies (10 atoms, 96 k-points, bands at 66 k-points): 10 s on 16 vCPUs (AMD EPYC).", "r²SCAN+rVV10 single point with band energies (10 atoms, 96 k-points, bands at 10 k-points): 18 s on 4 vCPUs (Intel Xeon).", "r²SCAN+rVV10+SOC single point with band energies (10 atoms, 4×4×4 k-mesh, bands at 9 k-points): 10 s on 16 vCPUs (AMD EPYC).", "Together these used 17 vCPU-minutes."]}}